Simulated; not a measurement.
{"material": "Ta2CS2", "space_group": "P-3m1 (164)", "method": "Plane-wave PAW DFT in our DFT code, on a perfect, fully ordered crystal, which may really be disordered, or stable only at another pressure or temperature. The main method, r²SCAN, relaxed it at 0 K within its space group, and searched its primitive cell for a lower electronic or magnetic state. Its Fermi surface is in r²SCAN, PBEsol, LAK (the meta-GGA of Lebeda, Aschebrock and Kümmel), HSE06 and r²SCAN with spin–orbit coupling, all from that structure and any moments, with no further search. Spin–orbit coupling is left out unless it's named. The interpolated bands were cut into sheets at a row of energies, for a thermal mean at 295 K, and Chambers's formula was summed over the electrons' semiclassical orbits on them, without magnetic breakdown. Except in any section on phonons, the scattering isn't calculated. Every state is assumed to have either the same mean free path λ or the same relaxation time, whose size then cancels from the weak-field Hall coefficient. The Hall tensors for assumed scattering in r²SCAN, PBEsol, LAK, HSE06 and r²SCAN with spin–orbit coupling, at 295 and 0 K, and any bands' parts of them, come instead from further runs, in which our own code summed the weak-field limit of Chambers's formula over the sheets' triangles, with no orbits. Those sheets were cut at the usual accuracy.", "definitions": "The Hall tensor R is that of E = (R B) × J, and is negative for electrons. Its mean is a third of its trace. The Hall density is 1/|eR|, from that mean, and counts the carriers only for a single round pocket. ρλ is the resistivity times an equal path, and its mean is that of the mean conductivity. The Hall mobility is the size of the mean R over the mean resistivity, so in an anisotropic metal it mixes directions. It's left out where the anisotropy is extreme, or puts it above the mobility for every choice of axes. The ballistic conductance is per area of the named plane. x lies along a, y in the plane of a and b, and z at right angles to both.", "tests": "Our tests, as shares of a Hall tensor's largest component (or of 0.5e-10 m³/C, if that is more), for assumed scattering: in the main method, finer meshes and sheets moved about 4,000 metals' tensors at 0 K by a median 0.3%, about one in 100 by over 10%, and the worst by 56%. Our own sum over the triangles stands in for the orbits where the usual sheets failed, where ρλ differs over tenfold between directions, or where the tensors at 0 and 295 K lie very far apart. In PBEsol, VASP with BoltzTraP2 repeated 131 cells of up to 8 atoms within a median 2.5% for equal paths and 5% for equal times, though a tenth were over about 20% off, and the worst 73%. The finer settings moved the mean transverse magnetoresistance at 100 T nm by a median 0.3% of itself and up to 20%, where it's over 0.001%. HSE06's k-mesh is twice as coarse as the others', and neither it nor the phonons' meshes were tested.", "lab_check": "Our Hall coefficients missed their lab check, which was fixed beforehand for equal paths. In 15 nonmagnetic compounds at room temperature, two of them silicides and none an aluminide, the main method's differed from the measured ones by a median 59%, with one sign wrong, and 5 of 14 elements' signs were wrong too. For equal times the compounds' differed by 57%, with no sign wrong. With the phonons' own scattering they differed by 39%, with no sign wrong, in the 14 that gave a value. Most of the measurements are of films or were read off figures, and three doubtful ones were left out. Other studies of three of our worst misses, which we looked for only afterwards, differ from those used by up to tenfold and lie nearer to ours, so these figures may overstate our errors up to twofold.", "doubts": ["Dispersion may matter to its structure, and was left out, so any weakly bound layers or chains may lie too far apart.", "Some of these results are doubtful; see the notes after them."], "with_the_phonons'_scattering": "Its phonons weren't calculated, so its stability is unchecked too.", "Hall_coefficient_at_295_K_for_assumed_scattering_1e-10_m3_C": {"r²SCAN": {"equal_mean_free_paths": {"field along a": -5.11, "field along c": -4.6, "mean": -4.94}, "equal_relaxation_times": {"field along a": 1.26, "field along c": -1.97, "mean": 0.18}}, "PBEsol": {"equal_mean_free_paths": {"field along a": -2.69, "field along c": -6.73, "mean": -4.04}, "equal_relaxation_times": {"field along a": -0.016, "field along c": -3.05, "mean": -1.03}}, "LAK": {"equal_mean_free_paths": {"field along a": -2.98, "field along c": -1.94, "mean": -2.63}, "equal_relaxation_times": {"field along a": 3.61, "field along c": -0.892, "mean": 2.11}}, "HSE06": {"equal_mean_free_paths": {"field along a": -3.84, "field along c": -2.27, "mean": -3.32}, "equal_relaxation_times": {"field along a": 2.9, "field along c": -1.21, "mean": 1.53}}, "r²SCAN with spin–orbit coupling": {"equal_mean_free_paths": {"field along a": -3.12, "field along c": -4.58, "mean": -3.6}, "equal_relaxation_times": {"field along a": 2.59, "field along c": -1.92, "mean": 1.08}}}, "its_mean_for_equal_paths": {"sign": "All 5 methods with a value have it negative, though they share that assumption.", "range_across_methods_1e-10_m3_C": 2.31, "as_percent_of_their_mean_size": 62.0, "equal_times_give_the_opposite_sign_in": ["r²SCAN", "LAK", "HSE06", "r²SCAN with spin–orbit coupling"]}, "from_that_mean": {"PBEsol": {"sign": "as of electrons", "Hall_density_1e22_per_cm3": 1.54, "Hall_density_per_atom": 0.256}}, "by_band_in_r²SCAN_for_equal_paths": {"about": "The bands near the Fermi level, upwards in energy, but for those with next to no part. Two that a screw axis sticks together on a face of the zone count as one.", "bands": [{"percent_of_the_conductivity": 37.1, "part_of_the_mean_Hall_coefficient_1e-10_m3_C": 7.23}, {"percent_of_the_conductivity": 62.0, "part_of_the_mean_Hall_coefficient_1e-10_m3_C": -9.41}, {"percent_of_the_conductivity": 0.9, "part_of_the_mean_Hall_coefficient_1e-10_m3_C": -2.75}]}, "magnetoresistance": {"about": "The rise of the resistivity in a field, in % and to no finer than 0.001, for equal paths. It depends only on the field times the path. A mean is over fields and currents along x, y and z. These values have no lab check.", "transverse_mean": {"r²SCAN": {"100 T nm": 1.8, "1000 T nm": 60.0}, "PBEsol": {"100 T nm": 1.7, "1000 T nm": 58.0}, "LAK": {"100 T nm": 1.9, "1000 T nm": 56.0}, "HSE06": {"100 T nm": 1.8, "1000 T nm": 55.0}, "r²SCAN with spin–orbit coupling": {"100 T nm": 1.8, "1000 T nm": 58.0}}, "longitudinal_mean": {"r²SCAN": {"100 T nm": 1.5, "1000 T nm": 22.0}, "PBEsol": {"100 T nm": 1.3, "1000 T nm": 22.0}, "LAK": {"100 T nm": 1.7, "1000 T nm": 26.0}, "HSE06": {"100 T nm": 1.8, "1000 T nm": 26.0}, "r²SCAN with spin–orbit coupling": {"100 T nm": 1.6, "1000 T nm": 26.0}}, "in_r²SCAN_at_100_T_nm": {"field along x": {"current along x": 0.21, "current along y": 0.35, "current along z": 2.2}, "field along y": {"current along x": 0.36, "current along y": 0.19, "current along z": 2.1}, "field along z": {"current along x": 2.9, "current along y": 2.9, "current along z": 4.0}}}, "Fermi_surface": {"r²SCAN": {"rho_lambda_1e-16_ohm_m2": {"along a": 13.7, "along c": 437.0, "mean": 20.2}, "mean_speed_1e5_m_s": 6.66, "ballistic_conductance_1e15_S_m2": {"(0001)": 0.0678, "(10-10)": 0.466, "(11-20)": 0.472, "(10-11)": 0.446}}, "PBEsol": {"rho_lambda_1e-16_ohm_m2": {"along a": 14.1, "along c": 386.0, "mean": 20.8}, "mean_speed_1e5_m_s": 6.4, "ballistic_conductance_1e15_S_m2": {"(0001)": 0.0729, "(10-10)": 0.453, "(11-20)": 0.458, "(10-11)": 0.433}}, "LAK": {"rho_lambda_1e-16_ohm_m2": {"along a": 13.5, "along c": 524.0, "mean": 19.9}, "mean_speed_1e5_m_s": 6.91, "ballistic_conductance_1e15_S_m2": {"(0001)": 0.0628, "(10-10)": 0.473, "(11-20)": 0.477, "(10-11)": 0.452}}, "HSE06": {"rho_lambda_1e-16_ohm_m2": {"along a": 13.5, "along c": 575.0, "mean": 20.1}, "mean_speed_1e5_m_s": 7.64, "ballistic_conductance_1e15_S_m2": {"(0001)": 0.0601, "(10-10)": 0.47, "(11-20)": 0.475, "(10-11)": 0.449}}, "r²SCAN with spin–orbit coupling": {"rho_lambda_1e-16_ohm_m2": {"along a": 13.8, "along c": 488.0, "mean": 20.5}, "mean_speed_1e5_m_s": 6.57, "ballistic_conductance_1e15_S_m2": {"(0001)": 0.0646, "(10-10)": 0.461, "(11-20)": 0.466, "(10-11)": 0.44}}}, "at_0_K": {"Hall_coefficient_1e-10_m3_C": {"r²SCAN": {"equal_mean_free_paths": {"field along a": -8.33, "field along c": -5.24, "mean": -7.3}, "equal_relaxation_times": {"field along a": 1.18, "field along c": -2.01, "mean": 0.118}}}, "largest_change_of_a_component_with_finer_meshes_and_sheets_in_r²SCAN": {"equal_mean_free_paths": {"1e-10_m3_C": 0.019, "percent_of_the_largest_component": 0.2}, "equal_relaxation_times": {"1e-10_m3_C": 0.007, "percent_of_the_largest_component": 0.3}}}, "copper_calculated_likewise": {"Hall_coefficient_at_295_K_1e-10_m3_C": {"with_the_phonons'_scattering": {"r²SCAN": -0.399, "PBEsol": -0.389, "RPBE": -0.477}, "equal_mean_free_paths": {"r²SCAN": -0.357, "PBEsol": -0.358, "LAK": -0.35, "HSE06": -0.375}, "equal_relaxation_times": {"r²SCAN": -0.452, "PBEsol": -0.453, "LAK": -0.444, "HSE06": -0.472}}, "transverse_magnetoresistance_at_100_T_nm_percent": {"r²SCAN": 0.027, "PBEsol": 0.027, "LAK": 0.027, "HSE06": 0.028}}, "structure_in_r²SCAN": {"conventional_cell": {"lengths_A": [3.2851, 3.2851, 8.8766], "angles_deg": [90.0, 90.0, 120.0]}, "primitive_vectors_A": [[3.2851, 0.0, 0.0], [-1.6425, 2.8449, 0.0], [0.0, 0.0, 8.8766]], "fractional_sites": [["Ta", 0.3333, 0.6667, 0.1329], ["Ta", 0.6667, 0.3333, 0.8671], ["C", 0.0, 0.0, 0.0], ["S", 0.3333, 0.6667, 0.6863], ["S", 0.6667, 0.3333, 0.3137]]}, "notes_on_the_results": {"doubts": ["The mean Hall coefficient's sign depends on the scattering: r²SCAN's for equal paths is the opposite of that for equal times, and so may be wrong.", "In r²SCAN its ρλ differs 32-fold between directions, so a polycrystal's Hall coefficient can lie far from this mean.", "In r²SCAN, PBEsol, LAK, HSE06 and r²SCAN with spin–orbit coupling it conducts so poorly in some direction that the Hall components with the current or the Hall voltage along it, and so their mean, may be numerically unsure."]}, "run_times": ["r²SCAN relaxation of the crystal, with a search for lower electronic states, in our DFT code (5 atoms): 102 s on 32 vCPUs (Intel Xeon).", "r²SCAN Fermi sheets at 295 K, with their orbits in a magnetic field, in our DFT code (5 atoms): 127 s on 16 vCPUs (Intel Xeon).", "r²SCAN Fermi sheets at 0 K, with their orbits in a magnetic field, in our DFT code, 2 runs (5 atoms): 9 to 20 s each on 16 vCPUs (AMD EPYC).", "PBEsol Fermi sheets at 295 K, with their orbits in a magnetic field, in our DFT code (5 atoms): 38 s on 16 vCPUs (AMD EPYC).", "LAK Fermi sheets at 295 K, with their orbits in a magnetic field, in our DFT code (5 atoms): 52 s on 16 vCPUs (AMD EPYC).", "HSE06 Fermi sheets at 295 K, with their orbits in a magnetic field, in our DFT code (5 atoms): 48 s on 16 vCPUs (AMD EPYC).", "r²SCAN with spin–orbit coupling Fermi sheets at 295 K, with their orbits in a magnetic field, in our DFT code (5 atoms): 83 s on 16 vCPUs (AMD EPYC).", "r²SCAN Fermi sheets at 295 K, for the sum over their triangles, in our DFT code (5 atoms): 65 s on 16 vCPUs (AMD EPYC).", "PBEsol Fermi sheets at 295 K, for the sum over their triangles, in our DFT code (5 atoms): 45 s on 16 vCPUs (Intel Xeon).", "LAK Fermi sheets at 295 K, for the sum over their triangles, in our DFT code (5 atoms): 97 s on 16 vCPUs (AMD EPYC).", "HSE06 Fermi sheets at 295 K, for the sum over their triangles, in our DFT code (5 atoms): 130 s on 16 vCPUs (AMD EPYC).", "r²SCAN with spin–orbit coupling Fermi sheets at 295 K, for the sum over their triangles, in our DFT code (5 atoms): 242 s on 16 vCPUs (Intel Xeon).", "r²SCAN Fermi sheets at 0 K, for the sum over their triangles, in our DFT code (5 atoms): 19 s on 16 vCPUs (AMD EPYC)."]}